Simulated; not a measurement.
{"formula": "Ca3AgIn12", "space_group": "P4/mmm", "property": "orbital make-up of the electronic states", "method": {"name": "r²SCAN, with Löwdin's projections of the states", "program": "our DFT code", "known_error": "In our tests on 61 crystals, our DFT code and VASP agreed within 0.05 eV on a centre and 1 point on a share nine times in ten, but another choice of orbitals often changes a share by 10 to 60% of itself, and typically moves a centre by 0.1 eV, or by 0.3 for an early metal's d and 0.7 for a metal's p."}, "notes": ["Our DFT code projects the states on free atoms' orbitals, made orthogonal by Löwdin's method, and our own script averages over energy, so counts and shares are approximate.", "A shell's centre is the mean energy of the middle 80% of its filled states, over all its element's atoms, and its marks are the means around their 10% and 90% points. Its count includes its share of the bonds, so a formally empty shell has one too.", "Energies are from the Fermi level, and states are counted down to −12 eV, or −17 for In 5s and In 5p. A shell may have gaps between its marks, so its centre is a mean and needn't be a level. Weight in a distant band can pull a mark far out, and the centre too.", "Densities of states are of both spins, and are converged to about 5%, except beside narrow peaks and in dips. Those at the Fermi level are averaged over about 0.1 eV, so beside a steep edge they take in its tail.", "The rest of the states lies in shells that aren't named, such as most elements' outer s, or in no orbital, as between the atoms. Most metals' empty p shells aren't projected on, so their neighbours' counts and shares take in part of that weight.", "The empty d shell of Ca is projected on for the shares, and not for the counts.", "The d shell of Ca is wide enough to take in part of the neighbours' states, so its weight at the Fermi level can be too high.", "These states are calculated without spin–orbit coupling, which would split In 5p."], "values": {"filled_shells": {"Ag 4d": {"electrons_per_atom": 9.8, "centre_eV": -5.04, "lower_mark_eV": -5.7, "upper_mark_eV": -4.0}, "In 5s": {"electrons_per_atom": 1.3, "centre_eV": -5.02, "lower_mark_eV": -8.2, "upper_mark_eV": -1.3}, "In 5p": {"electrons_per_atom": 2.1, "centre_eV": -2.95, "lower_mark_eV": -7.1, "upper_mark_eV": -0.5}}, "states_at_the_fermi_level_per_eV_per_atom": 0.43, "mean_states_per_eV_per_atom_in_ranges_from_the_fermi_level": {"−1.5 to 0 eV": 0.45, "−0.3 to 0 eV": 0.45, "0 to 0.3 eV": 0.38, "0 to 1.5 eV": 0.43}, "shares_at_the_fermi_level_percent": {"In 5p": 59, "Ca 3d": 18, "In 5s": 18, "Ag 4d": 1, "the rest": 4}, "states_at_the_fermi_level_per_eV_per_atom_of_its_element": {"Ca 3d": 0.41, "Ag 4d": 0.06, "In 5s": 0.1, "In 5p": 0.34}}, "structure": {"cell": {"a": 4.645, "c": 18.631}, "sites": [["Ca", "1a", 0, 0, 0], ["Ca", "2g", 0, 0, 0.2572], ["Ag", "1b", 0, 0, 0.5], ["In", "1c", 0.5, 0.5, 0], ["In", "1d", 0.5, 0.5, 0.5], ["In", "2h", 0.5, 0.5, 0.2498], ["In", "4i", 0, 0.5, 0.128], ["In", "4i", 0, 0.5, 0.3863]], "relaxed_in": "r²SCAN", "starting_structure": "a calculated one from the Alexandria database"}, "ground_state": {"method": "r²SCAN", "program": "our DFT code", "energy_above_hull_meV_per_atom": 49, "magnetic_order": "none"}, "notes_on_the_results": {"notes": ["Within 1.5 eV of the Fermi level the density of states, per eV and atom and averaged over about 0.1 eV, is highest (0.53) at the upper end of that range. Within 1.5 eV of the Fermi level it is lowest (0.36) at +0.20 eV."]}, "run_times": {"this_property": ["Our DFT code, r²SCAN single point with density of states, 2 runs (16 atoms, 192 k-points, 784-point k-mesh for the density of states): 36 to 54 s each on 16 vCPUs.", "Of these, the runs added for the analysis of the shells (methods run: r²SCAN) used 9.6 vCPU-minutes.", "Of these, the runs added for the analysis of the Fermi level (methods run: r²SCAN) used 14 vCPU-minutes.", "A calculation may also rest on runs that weren't added for it."]}}